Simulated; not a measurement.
{"series": "CH3* → CH2* + H* on Mo₃Si(110)", "what_changes": "the layer that covers the face", "about": "These values are gathered from the members' own records, and the series may have further members that aren't given here. A pair of members is compared in the methods that have both. The methods disagree on it if two put it in opposite orders, each by more than any stated margin, and it's otherwise too close to tell if one is within that margin. Signs are counted likewise. A percentage is null where the mean size is within the margin. Agreement between methods doesn't show that they're right.", "quantities": [{"quantity": "the top above the reactants, in eV", "methods_and_checks": ["Plane-wave PAW DFT. rev-vdW-DF2 made the structures and vibrations, from starts that learned potentials proposed, and r²SCAN+rVV10, optB88-vdW and RPBE are single points on those structures. optB88-vdW is close kin to rev-vdW-DF2, so their agreement shows little. RPBE has no dispersion, so it binds large fragments too weakly, to the slab and to each other. A star marks what is adsorbed. Energies are electronic, with no zero-point energy unless they say so. PET-MAD ran with D3 dispersion. A covered cell keeps its whole layer, and no barrier to getting through that is counted. Against 15 barriers of small molecules on Ru, Rh, Ir and NiAl, derived from measurements (three are those of functionals that match molecular beams, one of them RPBE), the mean absolute error was 0.41 eV (46% of the mean size) in rev-vdW-DF2, 0.50 (55%) in r²SCAN+rVV10, 0.35 (39%) in optB88-vdW and 0.16 (18%) in RPBE. On average rev-vdW-DF2 put the 7 from the gas 0.56 eV (77%) too low, the 5 splittings on the surface 0.29 eV (31%) too low and the 3 recombinations 0.28 eV (22%) too high. In rev-vdW-DF2, 29 differences between them of over 0.2 eV (0.87 on average) were 58% off, and 86% had the right sign. So rev-vdW-DF2 missed our pass mark (0.2 eV and 25%, with differences under 50% off and 85% right in sign). RPBE met it. Trends between faces are barely tested. No measured case had a halogen, a precursor or a large ligand, or was on Mo or a silicide. That check is of clean faces. Among spectators only two values were checked, water's binding among O on Ru and CO's barrier to burning among O on Rh (with 0.44 of a layer, against the measured 0.5), and the mean absolute error was 0.18 eV (20% of the mean size) in rev-vdW-DF2, 0.33 (37%) in r²SCAN+rVV10, 0.18 (21%) in optB88-vdW and 0.27 (30%) in RPBE. These are too few for a pass."], "members": [{"member": "none", "rev-vdW-DF2": 0.87, "r²SCAN+rVV10": 0.94, "optB88-vdW": 0.94, "RPBE": 1.08}, {"member": "CH3*, 10 in the cell, or 7.4 a nm²", "note": "Its own record lists doubts. ", "rev-vdW-DF2": 1.03, "r²SCAN+rVV10": 1.08, "optB88-vdW": 1.14, "RPBE": 1.13}], "agreement": {"margin": 0.05, "all methods but RPBE": {"on_each_member's_sign": {"agree": 2, "disagree": 0}, "on_each_pair's_order": {"agree": 1, "disagree": 0}}, "all methods": {"on_each_member's_sign": {"agree": 2, "disagree": 0}, "on_each_pair's_order": {"agree": 0, "disagree": 0, "too_close_to_tell": 1}}, "r²SCAN+rVV10 against rev-vdW-DF2": {"on_each_member's_sign": {"agree": 2, "disagree": 0}, "on_each_pair's_order": {"agree": 1, "disagree": 0}, "mean_difference": 0.06, "mean_absolute_difference_as_percent_of_the_mean_size": 6.3, "mean_absolute_difference_in_changes_between_members_as_percent_of_their_mean_size": 12.5}, "optB88-vdW against rev-vdW-DF2": {"on_each_member's_sign": {"agree": 2, "disagree": 0}, "on_each_pair's_order": {"agree": 1, "disagree": 0}, "mean_difference": 0.09, "mean_absolute_difference_as_percent_of_the_mean_size": 9.5, "mean_absolute_difference_in_changes_between_members_as_percent_of_their_mean_size": 25.0}, "RPBE against rev-vdW-DF2": {"on_each_member's_sign": {"agree": 2, "disagree": 0}, "on_each_pair's_order": {"agree": 0, "disagree": 0, "too_close_to_tell": 1}, "mean_difference": 0.155, "mean_absolute_difference_as_percent_of_the_mean_size": 16.3, "mean_absolute_difference_in_changes_between_members_as_percent_of_their_mean_size": 68.8}}}]}